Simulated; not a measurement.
{"formula": "Ba2NiTaO6", "space_group": "Fm-3m", "property": "relaxed structure and formation energy", "method": {"name": "r²SCAN+U (U = 2.4 eV on Ni)", "program": "dft", "known_error": "On oxides and halides with a U in our tests, it missed measured formation enthalpies by 0.03 eV per atom and volumes by 1% on average. Its competing phases and elements may have used any of our builds. Put on one zero, their energies agreed within 0.13 meV per atom in nine of ten, but about one magnetic run in fifty ended in another state."}, "notes": ["A learned potential took the relaxation's first steps, and DFT finished it. No distortion of lower symmetry was looked for, except any that an order of spins or orbitals brings, so the crystal may be unstable against one.", "The values with spin–orbit coupling rest on a further run, with no atom moved and the spins started along c. All the others leave it out.", "The hull is built from a list of measured and predicted phases of these elements, in the same method. Most of those were relaxed by a learned potential and then loosely by DFT, which in a few left the potential's cell as it was.", "The energies of the metals with a U, and of O₂, F₂ and Cl₂, each have a shift that is fitted to measured formation enthalpies.", "The states at the Fermi level are averaged over about 0.1 eV.", "The formation energy is relative to bcc Ba, Ni's fitted energy, bcc Ta and O₂'s fitted energy.", "Our list of phases has no other structure of this formula, so none was compared.", "r²SCAN+U can choose the wrong magnetic order, or give one to a crystal that really has none."], "caution": "Some of these results are doubtful; see the notes after them.", "values": {"formation_energy_eV_per_atom": -2.759, "energy_above_hull_meV_per_atom": 68, "band_gap_eV": 0.0, "states_at_fermi_level_per_eV_per_atom": 0.17, "unenhanced_sommerfeld_coefficient_mJ_per_K2_per_mol_of_atoms": 0.41, "density_g_per_cm3": 7.73, "volume_Å3_per_atom": 13.11, "magnetic_order": "ferromagnetic", "kind_of_order_is_decided_in_this_method": true, "net_moment_μB_per_formula_unit": 1.0, "formation_energy_with_spin_orbit_eV_per_atom": -2.758, "band_gap_with_spin_orbit_eV": 0.0, "states_at_fermi_level_with_spin_orbit_per_eV_per_atom": 0.17, "dimensions_of_bonding": 3, "is_polar": false, "nearest_neighbours_Å": {"Ta–O": 1.99, "Ni–O": 2.04, "Ba–O": 2.85}, "neighbours": {"Ba": "12 O at 2.85 Å [BaO₁₂ cuboctahedron]", "Ni": "6 O at 2.04 Å [NiO₆ octahedron]", "Ta": "6 O at 1.99 Å [TaO₆ octahedron]", "O": "1 Ta at 1.99 Å, 1 Ni at 2.04 Å (Ta–O–Ni 180°) and 4 Ba at 2.85 Å"}, "shortest_distances_of_other_pairs_Å": {"Ba–Ni": 3.49, "Ba–Ta": 3.49}, "lowest_mixture_of_other_formulas": [{"formula": "Ba3NiTa2O9", "space_group": "P-3m1", "share_of_atoms": 0.75, "formation_energy_eV_per_atom": -3.144}, {"formula": "BaNiO3", "space_group": "P6_3/mmc", "share_of_atoms": 0.25, "formation_energy_eV_per_atom": -1.875, "structure_is_from": "the Materials Project"}], "energy_above_that_mixture_meV_per_atom": 68}, "structure": {"cell": {"a": 8.065}, "sites": [["Ba", "8c", 0.25, 0.25, 0.25], ["Ni", "4a", 0, 0, 0], ["Ta", "4b", 0.5, 0.5, 0.5], ["O", "24e", 0.2534, 0, 0]], "relaxed_in": "r²SCAN+U (U = 2.4 eV on Ni)", "before_relaxation": {"source": "a calculated one from the Alexandria database", "space_group": "Fm-3m", "cell": {"a": 8.214}, "sites": [["Ba", "8c", 0.25, 0.25, 0.25], ["Ni", "4a", 0, 0, 0], ["Ta", "4b", 0.5, 0.5, 0.5], ["O", "24e", 0.2558, 0, 0]]}}, "notes_on_the_results": {"notes": ["Through its 12 O, Ba shares faces with 6 Ba, 4 Ni and 4 Ta, and corners with 12 Ba. Through its 6 O, Ni shares faces with 8 Ba, and corners with 6 Ta. Through its 6 O, Ta shares faces with 8 Ba, and corners with 6 Ni.", "Occupations of the d shells' natural orbitals, out of 1 for each spin, with U = 2.4 eV on Ni: Ni, majority 1.00 × 3, 0.90 × 2 and minority 1.00 × 3, 0.19 × 2.", "The electrons with a U may settle in several states, and this is the lowest that a search found in this cell.", "Its electrons could fill whole bands, but these overlap the next by at least 0.81 eV.", "The crystal comes out as a metal with its U, which suits insulators: a U favours moments, and an order of charges or orbitals that would open a gap can be missed."]}, "run_times": {"relaxation_and_ground_state": ["The learned potential PET-OMat, first guess at the structure, which DFT may not use (10 atoms): 9 s on 4 vCPUs (AMD EPYC).", "r²SCAN+U single point, 17 runs: from 7 s (10 atoms, 4×4×4 k-mesh, spin-polarised) to 23 s (10 atoms, 864 k-points, spin-polarised) on 4 vCPUs (AMD EPYC), summing to 3.5 min.", "r²SCAN+U single point, 2 runs (spin-polarised): 21 s (40 atoms, 64 k-points, light settings) and 24 s (20 atoms, 432 k-points) on 16 vCPUs (AMD EPYC).", "r²SCAN+U search for the lowest filling of the orbitals, 2 runs (10 atoms, spin-polarised, light settings): 6 s (3×3×3 k-mesh) and 8 s (16 k-points) on 4 vCPUs (AMD EPYC).", "r²SCAN+U relaxation, 2 runs (10 atoms, 7×7×7 k-mesh, spin-polarised): 13 s (6 steps) and 14 s (5 steps) on 16 vCPUs (AMD EPYC).", "r²SCAN+U single point with band energies (10 atoms, 9×9×9 k-mesh, bands at 72 k-points, spin-polarised): 14 s on 16 vCPUs (AMD EPYC).", "r²SCAN+U single point with band energies (10 atoms, 9×9×9 k-mesh, bands at 2 k-points, spin-polarised): 15 s on 4 vCPUs (AMD EPYC).", "r²SCAN+U single point with density of states (10 atoms, 5×5×5 k-mesh, 10×10×10 k-mesh for the density of states, spin-polarised): 18 s on 4 vCPUs (AMD EPYC).", "r²SCAN+U+SOC single point with density of states (10 atoms, 5×5×5 k-mesh, 10×10×10 k-mesh for the density of states): 22 s on 16 vCPUs (Intel Xeon).", "Together these used 47 vCPU-minutes."]}}